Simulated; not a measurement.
{"material": "Mg on BAs(001)", "family": "semiconductors under one contact", "design": {"semiconductor": "BAs", "face": "(001)", "contact": "Mg"}, "name": "Mg on BAs(001)", "semiconductor": "BAs", "semiconductor_face": "(001)", "contact": "Mg", "contact_structure": "hcp", "contact_space_group": "P6_3/mmc", "spin": "none, so any magnetic order is left out", "terminating_element": null, "segregated_element": null, "method": "Periodic cells of alternating semiconductor and contact, each with two interfaces and its own orientation of the contact, which takes the strain. The learned potential PET-MAD chose each cell's endings and arrangement. Our DFT code then relaxed all but the semiconductor's middle in r²SCAN (PAW, 480 eV). A barrier joins r²SCAN's Fermi level to the bulk's HSE06 band edges through the electrostatic potential in that middle, with spin–orbit coupling in the valence edge. It and the interface energy are means of the cell's two interfaces. The interface energy is against the bulk semiconductor and the strained contact, whose strain energy is the learned potential's, at the chemical potentials given, and against the pure element for any added atoms. A relaxation has settled once its forces are under 0.12 eV/Å and the next step promises under 0.03 eV, or once they are under 0.35 eV/Å and two steps have gained under 0.03 eV.", "check_against_measurements": {"summary": "The calculated electron barriers were compared with 84 published values, for cleanly laid metals and a few silicides on 16 semiconductors, and their difference between two semiconductors under one contact was 0.42 eV off (root mean square), or 0.38 eV without two partly finished cases. Diamond, SiC, GaN and ZnO were then set aside, as their barriers had been 0.6 to 1.2 eV off in separate checks of changing the contact, and on the other eleven it was 0.30 eV off, against 0.58 eV for predicting none, with barriers that were 0.16 eV too low on average, and nearly 0.4 eV on ZnS, ZnTe and CdTe. The difference between two contacts on one III–V crystal was worse than predicting none, and so was that between two nitrides or other such compounds on Si or Ge. On Ge, counting a later comparison, six of the seven contacts that were calculated under 0.35 eV measure 0.49 to 0.60. The ordered alloys, InAs, GaSb, AlSb, AlP, BP, BAs, BeTe, CdSe, the polar faces of CdS, compound contacts on any of these but Si and Ge, hole barriers, interface energies and the effect of changing the face are unchecked.", "properties": {"electron barrier": {"bar": "missed, with an error in a change of 0.42 eV, against a bar of 0.40 and 1.50 for predicting no change, once two partly finished cases are counted", "least_change_taken_as_resolved": "0.45 eV"}}, "failed": {"a barrier's change between two contacts on one III–V crystal": "an error in a change of 0.22 eV, against a bar of 0.40 and 0.17 for predicting no change", "a barrier's change between two nitrides or other such compounds on Si or Ge": "an error in a change of 0.36 eV, against a bar of 0.40 and 0.26 for predicting no change"}}, "notes": ["arsenic's chemical potential is against its layers as r²SCAN relaxed them, which lie much further apart than in grey arsenic", "every interface is clean and at 0 K; the search lets the outer 3 to 4 Å of each crystal mix, which for a reactive metal can take up most or all of the contact, as that may be only 11 Å thick", "the search is short and can miss the lowest arrangement, and the barriers have no image lowering or band bending", "the k-mesh is shifted to leave out the zone's centre, so states at a band's very edge aren't sampled; a negative barrier means that the Fermi level lies in the band, and its size is rough", "VASP supplied the band edges' small steps from the k-mesh to the true extrema, and the spin–orbit shift"], "caution": "Some of these results are doubtful; see the notes after them.", "electron_barrier_eV": 1.43, "hole_barrier_eV": 0.33, "hse06_band_gap_eV": 1.76, "interface_energy_J_per_m2": -0.16, "values_are": "means over the cells", "cells_without_a_result": 0, "barrier_standard_error_eV": 0.14, "barrier_standard_error_is": "from the 0.14 eV by which such a contact's cells usually scatter", "chemical_potentials_against_the_elements_eV": {"B": -0.1, "As": -0.1, "Mg": 0.0}, "cells": [{"contact_face": "(10-10)", "contact_strains_percent": [6.4, -1.5], "area_angstrom2": 68.7, "formula": "As63B54Mg42", "electron_barrier_eV": 1.43, "hole_barrier_eV": 0.33, "interface_energy_J_per_m2": -0.16, "k_mesh": [4, 4, 1], "largest_force_eV_per_angstrom": 0.104, "relaxation_settled": true, "thickest_mixed_layer_angstrom": 2.6, "contact_atoms": 42, "contact_atoms_over_3.6_angstrom_from_the_semiconductors": 19, "structure_from_the_learned_potential": {"lattice_angstrom": [[6.769, 0.0, 0.0], [0.0, 10.154, 0.0], [-3.327, -1.722, 39.088]], "species": ["Mg", "Mg", "Mg", "Mg", "As", "Mg", "Mg", "As", "Mg", "Mg", "Mg", "Mg", "Mg", "Mg", "As", "As", "As", "As", "As", "As", "B", "B", "B", "B", "B", "B", "As", "As", "As", "As", "As", "As", "B", "B", "B", "B", "B", "B", "As", "As", "As", "As", "As", "As", "B", "B", "B", "B", "B", "B", "As", "As", "As", "As", "As", "As", "B", "B", "B", "B", "B", "B", "As", "As", "As", "As", "As", "As", "B", "B", "B", "B", "B", "B", "As", "As", "As", "As", "As", "As", "B", "B", "B", "B", "B", "B", "As", "As", "As", "As", "As", "As", "B", "B", "B", "B", "B", "B", "As", "As", "As", "As", "As", "As", "B", "B", "B", "B", "B", "B", "As", "As", "As", "As", "As", "As", "B", "B", "B", "B", "B", "B", "As", "As", "As", "As", "As", "As", "Mg", "Mg", "Mg", "Mg", "Mg", "Mg", "As", "Mg", "Mg", "Mg", "Mg", "Mg", "Mg", "Mg", "Mg", "Mg", "Mg", "Mg", "Mg", "Mg", "Mg", "Mg", "Mg", "Mg", "Mg", "Mg", "Mg", "Mg", "Mg", "Mg", "Mg"], "cartesian_positions_angstrom": [[1.503, 7.577, -16.384], [5.223, 7.581, -16.388], [1.605, 2.708, -16.24], [5.037, 2.726, -16.231], [6.745, 5.072, -15.913], [3.361, 10.255, -15.567], [6.748, 10.214, -15.456], [3.368, 6.993, -14.668], [1.749, 5.018, -13.887], [5.004, 5.036, -13.866], [1.567, 8.347, -13.285], [5.091, 1.8, -13.356], [1.703, 1.801, -13.356], [5.167, 8.354, -13.291], [1.704, 10.178, -11.449], [5.067, 0.023, -11.446], [1.688, 3.766, -11.35], [5.088, 3.763, -11.349], [1.656, 6.402, -11.324], [5.113, 6.403, -11.324], [0.001, 10.159, -10.256], [3.384, 0.011, -10.241], [3.387, 3.486, -10.153], [3.383, 6.68, -10.161], [6.772, 3.48, -10.138], [6.77, 6.664, -10.105], [0.001, 1.702, -9.033], [3.385, 1.712, -9.033], [3.384, 8.456, -9.04], [6.77, 8.456, -9.029], [3.386, 5.086, -8.86], [6.77, 5.071, -8.833], [5.076, 1.711, -7.819], [1.694, 8.454, -7.819], [1.693, 1.712, -7.818], [5.075, 8.454, -7.821], [5.072, 5.074, -7.69], [1.697, 5.075, -7.69], [5.076, 0.004, -6.623], [1.695, 0.005, -6.622], [5.074, 3.365, -6.557], [5.076, 6.794, -6.563], [1.693, 6.794, -6.562], [1.694, 3.365, -6.557], [3.385, 0.003, -5.408], [3.384, 3.368, -5.366], [3.385, 6.787, -5.37], [0.0, 0.002, -5.41], [-0.001, 3.372, -5.369], [-0.001, 6.786, -5.371], [3.385, 1.682, -4.186], [3.385, 5.079, -4.188], [3.385, 8.474, -4.187], [0.0, 1.684, -4.188], [0.001, 5.08, -4.189], [0.001, 8.474, -4.189], [5.077, 8.461, -2.992], [5.077, 1.692, -2.992], [5.077, 5.077, -2.992], [1.692, 8.461, -2.992], [1.692, 1.692, -2.992], [1.692, 5.077, -2.992], [5.077, 0.0, -1.795], [5.077, 3.384, -1.795], [5.077, 6.769, -1.795], [1.692, 0.0, -1.795], [1.692, 3.384, -1.795], [1.692, 6.769, -1.795], [0.0, 6.769, -0.598], [0.0, 0.0, -0.598], [0.0, 3.384, -0.598], [3.384, 6.769, -0.598], [3.384, 0.0, -0.598], [3.384, 3.384, -0.598], [0.0, 8.461, 0.598], [0.0, 1.692, 0.598], [0.0, 5.077, 0.598], [3.384, 8.461, 0.598], [3.384, 1.692, 0.598], [3.384, 5.077, 0.598], [1.692, 5.077, 1.795], [1.692, 8.461, 1.795], [1.692, 1.692, 1.795], [5.077, 5.077, 1.795], [5.077, 8.461, 1.795], [5.077, 1.692, 1.795], [1.692, 6.769, 2.992], [1.692, 0.0, 2.992], [1.692, 3.384, 2.992], [5.077, 6.769, 2.992], [5.077, 0.0, 2.992], [5.077, 3.384, 2.992], [3.393, 3.384, 4.188], [3.388, 6.766, 4.187], [3.388, -0.001, 4.188], [-0.01, 3.384, 4.186], [-0.005, 6.765, 4.185], [-0.005, -0.0, 4.185], [3.394, 5.075, 5.388], [3.392, 8.459, 5.383], [3.394, 1.692, 5.386], [-0.011, 5.074, 5.386], [-0.008, 8.46, 5.376], [-0.01, 1.693, 5.384], [1.69, 1.707, 6.551], [1.69, 5.057, 6.553], [1.685, 8.46, 6.554], [5.082, 8.46, 6.59], [5.078, 1.678, 6.613], [5.078, 5.083, 6.616], [1.684, 6.745, 7.714], [1.685, 0.021, 7.715], [1.692, 3.381, 7.768], [5.074, 3.38, 7.804], [5.079, 10.116, 7.827], [5.079, 6.803, 7.826], [3.328, 10.145, 8.962], [3.327, 6.769, 8.961], [0.051, -0.0, 8.992], [0.051, 6.763, 8.992], [0.01, 3.381, 8.993], [3.372, 3.381, 9.002], [2.978, 8.458, 10.153], [3.346, 1.655, 10.162], [3.344, 5.106, 10.162], [0.416, 8.458, 10.169], [0.036, 1.697, 10.194], [0.036, 5.065, 10.192], [5.062, 1.479, 12.228], [5.06, 5.268, 12.221], [1.709, 1.516, 12.288], [1.704, 5.22, 12.282], [3.458, 8.476, 12.797], [6.728, 8.481, 12.8], [3.42, 3.37, 13.483], [3.411, 5.942, 14.798], [3.412, 0.847, 14.836], [0.012, 6.02, 14.747], [0.013, 0.77, 14.785], [5.087, 8.472, 15.498], [5.254, 3.394, 15.43], [1.722, 8.472, 15.464], [1.559, 3.394, 15.419], [5.121, 5.925, 17.397], [5.12, 0.857, 17.453], [1.694, 5.926, 17.392], [1.696, 0.856, 17.446], [3.403, 8.466, 18.156], [3.406, 3.383, 18.086], [0.028, 8.473, 18.181], [0.025, 3.388, 18.157], [3.41, 5.944, 19.991], [3.404, 0.811, 20.081], [0.028, 5.917, 20.094], [0.022, 0.864, 20.2], [1.732, 8.468, 20.893], [1.755, 3.38, 20.79], [5.09, 8.464, 20.89], [5.069, 3.377, 20.791]]}, "structure_relaxed_in_r2scan": {"lattice_angstrom": [[6.769, 0.0, 0.0], [0.0, 10.154, 0.0], [-3.334, -1.746, 39.086]], "species": ["Mg", "Mg", "Mg", "Mg", "As", "Mg", "Mg", "As", "Mg", "Mg", "Mg", "Mg", "Mg", "Mg", "As", "As", "As", "As", "As", "As", "B", "B", "B", "B", "B", "B", "As", "As", "As", "As", "As", "As", "B", "B", "B", "B", "B", "B", "As", "As", "As", "As", "As", "As", "B", "B", "B", "B", "B", "B", "As", "As", "As", "As", "As", "As", "B", "B", "B", "B", "B", "B", "As", "As", "As", "As", "As", "As", "B", "B", "B", "B", "B", "B", "As", "As", "As", "As", "As", "As", "B", "B", "B", "B", "B", "B", "As", "As", "As", "As", "As", "As", "B", "B", "B", "B", "B", "B", "As", "As", "As", "As", "As", "As", "B", "B", "B", "B", "B", "B", "As", "As", "As", "As", "As", "As", "B", "B", "B", "B", "B", "B", "As", "As", "As", "As", "As", "As", "Mg", "Mg", "Mg", "Mg", "Mg", "Mg", "As", "Mg", "Mg", "Mg", "Mg", "Mg", "Mg", "Mg", "Mg", "Mg", "Mg", "Mg", "Mg", "Mg", "Mg", "Mg", "Mg", "Mg", "Mg", "Mg", "Mg", "Mg", "Mg", "Mg", "Mg"], "cartesian_positions_angstrom": [[1.524, 7.585, -16.405], [5.202, 7.589, -16.412], [1.627, 2.692, -16.249], [5.063, 2.703, -16.245], [6.748, 4.978, -15.904], [3.368, 10.19, -15.569], [6.749, 10.213, -15.482], [3.37, 7.022, -14.646], [1.766, 5.014, -13.857], [4.986, 5.03, -13.839], [1.581, 8.421, -13.299], [5.072, 1.747, -13.363], [1.709, 1.75, -13.362], [5.154, 8.432, -13.305], [1.7, 10.179, -11.398], [5.069, 0.028, -11.396], [1.684, 3.684, -11.373], [5.084, 3.676, -11.374], [1.647, 6.476, -11.364], [5.119, 6.485, -11.365], [0.001, 10.16, -10.223], [3.384, 0.011, -10.212], [3.384, 3.465, -10.188], [3.384, 6.699, -10.21], [6.768, 3.461, -10.174], [6.768, 6.683, -10.139], [0.0, 1.711, -9.023], [3.384, 1.718, -9.022], [3.384, 8.445, -9.034], [6.769, 8.448, -9.019], [3.385, 5.085, -8.912], [6.768, 5.07, -8.88], [5.076, 1.716, -7.81], [1.694, 8.445, -7.813], [1.693, 1.716, -7.809], [5.074, 8.445, -7.814], [5.072, 5.075, -7.719], [1.697, 5.075, -7.72], [5.074, 0.001, -6.622], [1.694, 0.001, -6.622], [5.073, 3.372, -6.564], [5.075, 6.784, -6.568], [1.694, 6.784, -6.568], [1.696, 3.373, -6.564], [3.384, 0.001, -5.407], [3.384, 3.374, -5.369], [3.384, 6.779, -5.374], [-0.0, 0.001, -5.41], [-0.0, 3.378, -5.374], [-0.0, 6.778, -5.376], [3.384, 1.684, -4.188], [3.384, 5.077, -4.187], [3.384, 8.469, -4.19], [0.0, 1.685, -4.191], [-0.0, 5.078, -4.188], [0.0, 8.469, -4.192], [5.077, 8.461, -2.992], [5.077, 1.692, -2.992], [5.077, 5.077, -2.992], [1.692, 8.461, -2.992], [1.692, 1.692, -2.992], [1.692, 5.077, -2.992], [5.077, 0.0, -1.795], [5.077, 3.384, -1.795], [5.077, 6.769, -1.795], [1.692, 0.0, -1.795], [1.692, 3.384, -1.795], [1.692, 6.769, -1.795], [0.0, 6.769, -0.598], [0.0, 0.0, -0.598], [0.0, 3.384, -0.598], [3.384, 6.769, -0.598], [3.384, 0.0, -0.598], [3.384, 3.384, -0.598], [0.0, 8.461, 0.598], [0.0, 1.692, 0.598], [0.0, 5.077, 0.598], [3.384, 8.461, 0.598], [3.384, 1.692, 0.598], [3.384, 5.077, 0.598], [1.692, 5.077, 1.795], [1.692, 8.461, 1.795], [1.692, 1.692, 1.795], [5.077, 5.077, 1.795], [5.077, 8.461, 1.795], [5.077, 1.692, 1.795], [1.692, 6.769, 2.992], [1.692, 0.0, 2.992], [1.692, 3.384, 2.992], [5.077, 6.769, 2.992], [5.077, 0.0, 2.992], [5.077, 3.384, 2.992], [3.395, 3.384, 4.188], [3.388, 6.768, 4.187], [3.388, -0.001, 4.188], [-0.011, 3.384, 4.186], [-0.004, 6.767, 4.185], [-0.004, 0.0, 4.185], [3.394, 5.075, 5.382], [3.39, 8.46, 5.382], [3.394, 1.691, 5.383], [-0.011, 5.074, 5.38], [-0.008, 8.46, 5.375], [-0.011, 1.693, 5.381], [1.691, 1.704, 6.548], [1.69, 5.061, 6.546], [1.685, 8.459, 6.552], [5.081, 8.46, 6.588], [5.077, 1.676, 6.609], [5.077, 5.088, 6.608], [1.686, 6.746, 7.713], [1.688, 0.016, 7.714], [1.692, 3.383, 7.75], [5.074, 3.382, 7.788], [5.079, 10.122, 7.818], [5.078, 6.797, 7.816], [3.329, 10.147, 8.967], [3.328, 6.77, 8.964], [0.054, -0.003, 8.989], [0.052, 6.764, 8.989], [0.012, 3.382, 8.984], [3.37, 3.382, 8.991], [2.994, 8.456, 10.163], [3.328, 1.667, 10.146], [3.332, 5.099, 10.144], [0.4, 8.457, 10.179], [0.052, 1.693, 10.164], [0.048, 5.068, 10.165], [5.067, 1.398, 12.273], [5.061, 5.321, 12.272], [1.708, 1.454, 12.349], [1.712, 5.271, 12.34], [3.449, 8.497, 12.835], [6.725, 8.521, 12.842], [3.428, 3.365, 13.479], [3.41, 5.974, 14.845], [3.412, 0.823, 14.868], [0.018, 6.053, 14.796], [0.012, 0.773, 14.84], [5.097, 8.476, 15.563], [5.22, 3.4, 15.467], [1.711, 8.478, 15.535], [1.601, 3.4, 15.456], [5.098, 5.929, 17.425], [5.088, 0.863, 17.474], [1.72, 5.931, 17.419], [1.725, 0.861, 17.47], [3.406, 8.472, 18.187], [3.408, 3.393, 18.133], [0.023, 8.471, 18.212], [0.026, 3.39, 18.162], [3.409, 5.947, 20.015], [3.407, 0.811, 20.09], [0.027, 5.927, 20.095], [0.022, 0.853, 20.184], [1.726, 8.477, 20.926], [1.719, 3.382, 20.767], [5.097, 8.474, 20.928], [5.1, 3.379, 20.766]]}}], "notes_on_the_results": {"notes": ["in cell 1 the two interfaces together are rich in the semiconductor's anions, as the search could choose among a face's endings and add atoms; a real contact with fewer to draw on could have another barrier", "the chemical potentials given are in the middle of the range that the two crystals allow; the search could add or remove atoms at those, as if from a reservoir, and the interface energy includes what that gained; had the two crystals been their only source, with pure elements left over, the same cells would give about −0.1 J/m², or less if those elements reacted in turn", "in its cell the two crystals have mixed, so the interface isn't abrupt: the barrier there is that of the mixed layer found, and not of the contact's own crystal and face, and the interface energy includes the heat of that reaction, as far as this thin cell and short search let it go"]}, "run_times": ["structure search with the learned potential PET-MAD (159 atoms): 580 s on 16 vCPUs (AMD EPYC).", "r²SCAN relaxation in our DFT code (159 atoms): 137 s on 16 vCPUs (AMD EPYC).", "r²SCAN single point in our DFT code (159 atoms): 957 s on 16 vCPUs (AMD EPYC)."]}